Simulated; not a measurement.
{"formula": "MnRhTe", "space_group": "F-43m", "property": "relaxed structure and formation energy", "method": {"name": "r²SCAN", "program": "our DFT code", "known_error": "On magnetic metals in our tests, it missed measured formation enthalpies by 0.08 eV per atom and volumes by 2% on average. Its competing phases and elements may have used any of our builds. Put on one zero, their energies agreed within 0.13 meV per atom in nine of ten, but about one magnetic run in fifty ended in another state."}, "notes": ["A learned potential took the relaxation's first steps, and DFT finished it. No distortion of lower symmetry was looked for, except any that an order of spins or orbitals brings, so the crystal may be unstable against one.", "The values with spin–orbit coupling rest on a further run, with no atom moved and the spins started along c. All the others leave it out. In our tests on six compounds, our DFT code and VASP differed by 0.01 eV per atom on average in the coupling's effect on the formation energy.", "The hull is built from a list of measured and predicted phases of these elements, in the same method. Most of those were relaxed by a learned potential and then loosely by DFT, which in a few left the potential's cell as it was.", "In our tests the cohesive energies of 22 transition metals missed by 0.4 eV per atom on average, and a compound carries its elements' errors in proportion.", "The states at the Fermi level are averaged over about 0.1 eV.", "Our list of phases has no other structure of this formula, so none was compared.", "r²SCAN can give a metal moments that are too large, or that the real one lacks, and can choose the wrong order.", "r²SCAN's large moments on Mn made several metals' volumes over 5% too large in our tests."], "structure": {"cell": {"a": 6.138}, "sites": [["Mn", "4a", 0, 0, 0], ["Rh", "4c", 0.25, 0.25, 0.25], ["Te", "4b", 0.5, 0.5, 0.5]], "relaxed_in": "r²SCAN", "before_relaxation": {"source": "a calculated one from the Open Quantum Materials Database", "space_group": "F-43m", "cell": {"a": 6.147}, "sites": [["Mn", "4a", 0, 0, 0], ["Rh", "4c", 0.25, 0.25, 0.25], ["Te", "4b", 0.5, 0.5, 0.5]]}}, "values": {"formation_energy_eV_per_atom": -0.45, "energy_above_hull_meV_per_atom": 31, "cohesive_energy_eV_per_atom": 4.1, "band_gap_eV": 0.0, "states_at_fermi_level_per_eV_per_atom": 0.43, "unenhanced_sommerfeld_coefficient_mJ_per_K2_per_mol_of_atoms": 1.02, "density_g_per_cm3": 8.2, "volume_Å3_per_atom": 19.27, "magnetic_order": "ferromagnetic", "kind_of_order_is_decided_in_this_method": true, "net_moment_μB_per_formula_unit": 4.12, "formation_energy_with_spin_orbit_eV_per_atom": -0.439, "band_gap_with_spin_orbit_eV": 0.0, "states_at_fermi_level_with_spin_orbit_per_eV_per_atom": 0.44, "dimensions_of_bonding": 3, "is_polar": false, "nearest_neighbours_Å": {"Mn–Rh": 2.66, "Rh–Te": 2.66}, "neighbours": {"Mn": "4 Rh at 2.66 Å and 6 Te at 3.07 Å", "Rh": "4 Te at 2.66 Å and 4 Mn at 2.66 Å [RhTe₄ tetrahedron]", "Te": "4 Rh at 2.66 Å and 6 Mn at 3.07 Å"}, "lowest_mixture_of_other_formulas": [{"formula": "Mn6Rh7Te", "space_group": "R-3m", "share_of_atoms": 0.491, "formation_energy_eV_per_atom": -0.424, "structure_is_from": "our own calculations"}, {"formula": "RhTe2", "space_group": "C2/m", "share_of_atoms": 0.263, "formation_energy_eV_per_atom": -0.469, "structure_is_by_analogy": true}, {"formula": "MnTe", "space_group": "P4/nmm", "share_of_atoms": 0.246, "formation_energy_eV_per_atom": -0.607, "structure_is_from": "our own calculations"}], "energy_above_that_mixture_meV_per_atom": 31}, "notes_on_the_results": {"notes": ["Through its 6 Te, Mn shares faces with 4 Rh, edges with 12 Mn, and corners with 6 Mn (Mn–Te–Mn 180°) and 12 Rh. Through its 4 Te, Rh shares faces with 4 Mn, and corners with 12 Mn and 12 Rh (Rh–Te–Rh 109°).", "The formation energy is relative to antiferromagnetic δ-Mn (lower in r²SCAN than its usual form), fcc Rh and trigonal Te.", "The RhTe₂ in the mixture lies 37 meV per atom below a measured form, which is in space group Pa-3 (COD 4124648).", "The MnTe in the mixture lies 49 meV per atom below its usual form, which is in space group P6_3/mmc (COD 1537607).", "The relaxed crystal is itself among the listed phases, one built by analogy."]}, "run_times": {"relaxation_and_ground_state": ["The learned potential PET-OMat, first guess at the structure, which DFT may not use (3 atoms): 7 s on 4 vCPUs (AMD EPYC).", "Our DFT code, r²SCAN single point, 8 runs (spin-polarised): from 7 s (3 atoms, 8×8×8 k-mesh, light settings) to 26 s (12 atoms, 128 k-points, light settings) on 4 vCPUs (AMD EPYC), summing to 2.3 min.", "Our DFT code, r²SCAN single point (12 atoms, 1,024 k-points, spin-polarised): 35 s on 16 vCPUs (AMD EPYC).", "Our DFT code, r²SCAN relaxation (3 atoms, 9×9×9 k-mesh, spin-polarised, 5 steps): 13 s on 4 vCPUs (AMD EPYC).", "Our DFT code, r²SCAN relaxation, 7 runs (spin-polarised): from 9 s (6 atoms, 392 k-points, 5 steps) to 37 s (12 atoms, 1,024 k-points, 4 steps) on 16 vCPUs, summing to 1.8 min.", "Our DFT code, r²SCAN single point with band energies (3 atoms, 16×16×16 k-mesh, bands at 132 k-points, spin-polarised): 23 s on 4 vCPUs (AMD EPYC).", "Our DFT code, r²SCAN single point with density of states (3 atoms, 13×13×13 k-mesh, spin-polarised): 18 s on 4 vCPUs (AMD EPYC).", "Our DFT code, r²SCAN+SOC single point with density of states (3 atoms, 13×13×13 k-mesh): 65 s on 4 vCPUs (AMD EPYC).", "Together these used 56 vCPU-minutes."]}}